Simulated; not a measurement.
{"formula": "LiMgVO4", "space_group": "Cmcm", "property": "the electronic and static permittivities, Born charges and optical vibrations at Γ", "method": {"name": "the dielectric response, starting from the crystal as relaxed in BLYP", "program": "our DFT code", "run_in": "BLYP", "as_run": ["Our DFT code calculated the response to a field and the vibrations at Γ by perturbation theory in BLYP, for the relaxed crystal."], "by_quantity": ["birefringence: BLYP, of the electrons alone, at long wavelengths; in size", "refractive index: BLYP, of the electrons alone, at long wavelengths"], "in_general": "Perturbation theory gives the electronic permittivity and, except in most magnets, the Born charges. Where it can't take the ground state's functional, another stands in. Harmonic vibrations give the ions' part. Against measurements, r²SCAN's electronic permittivity was typically 5% off (HSE06's 2%), at worst 31% high or 66% low, and the top frequency 3%. Across 120 crystals, r²SCAN's static permittivity was typically 4% off below 20, and 21% above. Our DFT code gives the electrons' response and force constants. A repeat uses VASP. Our own scripts take slopes where runs give only forces or Berry phases, impose symmetry and sum rules, find the modes, and apply Gonze and Lee's formulas."}, "notes": ["Our DFT code calculated the response to a field and the vibrations at Γ by perturbation theory in BLYP, for the relaxed crystal."], "structure": {"cell": {"a": 5.74, "b": 8.721, "c": 6.317}, "sites": [["Li", "4c", 0, 0.338, 0.25], ["Mg", "4a", 0, 0, 0], ["V", "4c", 0, 0.6455, 0.25], ["O", "8f", 0, 0.2414, 0.5306], ["O", "8g", 0.2442, 0.5212, 0.25]], "relaxed_in": "BLYP", "starting_structure": "a measured one from the Crystallography Open Database"}, "values": {"electronic_permittivity": 3.51, "static_permittivity": 10.0, "refractive_index": 1.874, "birefringence": 0.024, "lowest_optical_vibration_at_Γ_in_cm⁻¹": 118, "highest_vibration_at_Γ_without_the_longitudinal_shift_in_cm⁻¹": 868, "highest_vibration_at_Γ_with_the_longitudinal_shift_in_cm⁻¹": 928}, "notes_on_the_results": {"notes": ["Electronic permittivity ε∞, with the ions held: 3.52 along a, 3.56 along b and 3.47 along c, with a mean of 3.51. Well below the gap and above the vibrations, the mean gives a refractive index of 1.874, and the birefringence is 0.024.", "Born charges in e, as means over directions: Li +1.10 (principal values +0.85, +1.11 and +1.34), Mg +2.54 (principal values +2.10, +2.61 and +2.91), V +3.16, O1 −1.61 (principal values −2.87, −1.07 and −0.90), O2 −1.79 (principal values −3.06, −1.17 and −1.13).", "Static permittivity, with the ions free and the cell held: 13.0 along a, 9.10 along b and 8.02 along c, with a mean of 10.0. Of the 6.53 that the ions add to the mean, 1.14 comes from the vibration at 299 cm⁻¹ (kinetic energy 74% Mg and 17% O), 1.10 from that at 278 cm⁻¹ (65% Mg and 25% O) and 0.96 from that at 187 cm⁻¹ (80% Li and 20% O). The polar vibrations' mean frequency, weighted by what each adds and taken over inverse squares, is 267 cm⁻¹.", "Optical vibrations at Γ, without the longitudinal shift, run from 118 to 868 cm⁻¹, and number 39. The lowest one's kinetic energy is 46% O, 43% V and 10% Li, and the highest one's 84% O and 14% V. With the field that a long polar wave brings, the highest frequency in any direction is 928 cm⁻¹, and that vibration's kinetic energy is 74% O and 24% V."]}, "run_times": {"this_calculation": ["Our DFT code, BLYP DFPT Γ-point phonons, permittivity and Born charges with their ground state (14 atoms, 60 k-points, further k-points of its own for the field's response): 12 s on 16 vCPUs (AMD EPYC)."]}}